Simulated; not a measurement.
{"formula": "ZnS", "space_group": "P3m1", "property": "piezoelectric response", "method": {"name": "r²SCAN, from the Berry phases and stresses of strained cells, the Born charges and the vibrations at Γ, at 0 K", "program": "dft", "known_error": "In our tests of r²SCAN on three crystals like wurtzite, d₃₃ was 2 to 20% from the measured one, and a soft crystal's coefficients, or those whose electrons' and atoms' parts largely cancel, can be much further off."}, "notes": ["The coefficients are the independent ones of one domain, in Voigt's notation, with x along a and y in the plane of a and b. e is for a held strain, and d for a free crystal.", "The remaining notes are on the crystal's structure and ground state.", "The gap in r²SCAN is typically 20 to 30% too narrow, by our tests."], "caution": "Some of these results are doubtful; see the notes after them.", "values": {"largest_longitudinal_e_C_per_m2": 0.16, "largest_longitudinal_d_pC_per_N": 1.6, "largest_shear_d_pC_per_N": 3.0, "size_of_hydrostatic_d_pC_per_N": 0.3, "largest_longitudinal_g_mV_m_per_N": 21.4, "largest_thickness_coupling_k2_percent": 0.2, "largest_shear_thickness_coupling_k2_percent": 0.4, "largest_clamped_film_e31f_C_per_m2": 0.15, "largest_harvesting_figure_GPa": 0.3, "e_C_per_m2": {"e15": -0.09, "e22": 0.0, "e31": -0.1, "e33": 0.16}, "d_pC_per_N": {"d15": -3.0, "d22": 0.0, "d31": -0.9, "d33": 1.6}, "elastic_constants_GPa": {"C11": 129, "C12": 59.8, "C13": 45.2, "C33": 148, "C44": 30.3, "C14": 0.0}}, "structure": {"cell": {"a": 3.809, "c": 43.626}, "sites": [["Zn", "1a", 0, 0, 0], ["Zn", "1a", 0, 0, 0.143], ["Zn", "1a", 0, 0, 0.286], ["Zn", "1a", 0, 0, 0.5715], ["Zn", "1a", 0, 0, 0.7144], ["Zn", "1b", "1/3", "2/3", 0.0714], ["Zn", "1b", "1/3", "2/3", 0.2145], ["Zn", "1b", "1/3", "2/3", 0.4287], ["Zn", "1b", "1/3", "2/3", 0.643], ["Zn", "1b", "1/3", "2/3", 0.8572], ["Zn", "1c", "2/3", "1/3", 0.3573], ["Zn", "1c", "2/3", "1/3", 0.5002], ["Zn", "1c", "2/3", "1/3", 0.7858], ["Zn", "1c", "2/3", "1/3", 0.9287], ["S", "1a", 0, 0, 0.0535], ["S", "1a", 0, 0, 0.1966], ["S", "1a", 0, 0, 0.3395], ["S", "1a", 0, 0, 0.625], ["S", "1a", 0, 0, 0.7679], ["S", "1b", "1/3", "2/3", 0.125], ["S", "1b", "1/3", "2/3", 0.2681], ["S", "1b", "1/3", "2/3", 0.4823], ["S", "1b", "1/3", "2/3", 0.6966], ["S", "1b", "1/3", "2/3", 0.9108], ["S", "1c", "2/3", "1/3", 0.4108], ["S", "1c", "2/3", "1/3", 0.5537], ["S", "1c", "2/3", "1/3", 0.8393], ["S", "1c", "2/3", "1/3", 0.9822]], "relaxed_in": "r²SCAN", "starting_structure": "a calculated one from the Materials Project"}, "ground_state": {"method": "r²SCAN", "program": "dft", "energy_above_hull_meV_per_atom": 0, "magnetic_order": "none"}, "notes_on_the_results": {"notes": ["The longitudinal e is largest in size along c, at +0.16 C/m². Of that, −0.75 comes from the electrons with the atoms held, and +0.91 from the atoms' shifts, which follow the vibration at 272 cm⁻¹ (67% S and 33% Zn, by kinetic energy).", "A plate's most nearly longitudinal thickness vibration has a coupling k² of up to 0.2%, with the plate's normal along c. Along it, the static permittivity with the cell held is 8.6, and the stiffness against stretching is 148 GPa. A shear thickness vibration's k² is up to 0.4%, with the normal along any direction 31° from c.", "In a film that its substrate holds in the plane, the transverse coefficient e₃₁,f, which is the charge on its faces for a stretch in the plane, is up to 0.15 C/m² in size, with the film's normal along c. The harvesting figure e₃₁,f²/ε is up to 0.3 GPa, with the normal along any direction 64° from c, where the film's relative permittivity is 8.5.", "In size, the largest longitudinal d is 1.6 pC/N, along c. The largest voltage coefficient g of a plate with electrodes on its faces, which is d over the free crystal's permittivity, both along its normal, is 21.4 mV m/N, along c. The largest shear coefficient of any cut is 3.0 pC/N in size, with the field along any direction normal to c, and the shear in a plane that contains the field. The hydrostatic coefficient, which is the polarisation that an equal pressure on all sides gives, is 0.3 pC/N in size. For a field along the polar axis, in whichever sense gives the larger result, the least of the three principal strain coefficients is −0.9 pC/N.", "The electrons' and the atoms' parts largely cancel, so e and the figures that follow from it are rough."]}, "run_times": {"this_property": ["r²SCAN DFPT Γ-point phonons, permittivity and Born charges with their ground state (28 atoms, 49 k-points, 144-point k-mesh for the field's response in a reduced basis): 22 min on 16 vCPUs (AMD EPYC).", "r²SCAN single point with Berry-phase polarisation (28 atoms, 49 k-points): 80 s on 4 vCPUs (AMD EPYC).", "r²SCAN single point with Berry-phase polarisation, 4 runs (28 atoms, 49 k-points): 38 to 85 s each on 16 vCPUs (AMD EPYC), summing to 3.9 min.", "Together these used 6.9 vCPU-hours."]}}